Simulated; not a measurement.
{"formula": "Cs3Li2GaMo4O16", "space_group": "I-42d", "property": "band gap under pressure", "method": {"name": "r²SCAN, from cells of slightly less and more volume with the shape and atoms relaxed, at 0 K", "program": "dft", "known_error": "In our tests of r²SCAN on nine mostly stiff crystals without moments, the gap's dE/d ln V was on average 1.0 eV from the measured one and its dE/dP 7 meV per GPa, though a soft crystal's error per GPa can be many times that."}, "notes": ["The remaining notes are on the crystal's structure and ground state.", "In a wide-gap oxide of Ti, V, Nb, Ta, Mo or W, the gap in r²SCAN is typically 0 to 15% below the measured edge of absorption, by our tests."], "caution": "Some of these results are doubtful; see the notes after them.", "values": {"gap_slope_with_pressure_meV_per_GPa": 2.1, "gap_slope_with_log_volume_eV": -0.05, "least_direct_gap_slope_with_log_volume_eV": 0.04, "hydrostatic_bulk_modulus_GPa": 23.1}, "structure": {"cell": {"a": 12.19, "c": 12.201}, "sites": [["Cs", "4a", 0, 0, 0], ["Cs", "8d", 0.3634, 0.25, 0.125], ["Li", "8d", 0.8757, 0.25, 0.125], ["Ga", "4b", 0, 0, 0.5], ["Mo", "16e", 0.0975, 0.1507, 0.2779], ["O", "16e", 0.0316, 0.6594, 0.0344], ["O", "16e", 0.071, 0.681, 0.4456], ["O", "16e", 0.084, 0.589, 0.6642], ["O", "16e", 0.1583, 0.2196, 0.9621]], "relaxed_in": "r²SCAN", "starting_structure": "a calculated one from the Materials Project"}, "ground_state": {"method": "r²SCAN", "program": "dft", "energy_above_hull_meV_per_atom": 2, "band_gap_eV": 4.64, "magnetic_order": "none"}, "notes_on_the_results": {"notes": ["With 2% less and more volume (steps of 0.02 in ln V), and the shape and atoms relaxed, the pressure changes by +0.50 and −0.42 GPa, which is a bulk modulus of 23.1 GPa. Each 1% of volume changes a by 0.37% and c by 0.27%.", "The r²SCAN gap changes by +1 meV when squeezed and by −1 meV when stretched, so dE/d ln V is −0.05 eV and dE/dP is 2.1 meV per GPa.", "The least direct gap changes by 0 meV when squeezed and by +1 meV when stretched, so its dE/d ln V is 0.04 eV and its dE/dP is −1.9 meV per GPa.", "A slope of under 1 eV in the volume is within the method's error, so even its sign is unsure."]}, "run_times": {"this_property": ["r²SCAN relaxation in a fixed cell, 5 runs (52 atoms, 45 k-points): from 40 s to 63 s (both of those: 6 steps) on 16 vCPUs, summing to 4.1 min.", "r²SCAN single point with band energies, 3 runs (52 atoms, 16 k-points): from 28 s (bands at 26 k-points) to 51 s (bands at 31 k-points) on 16 vCPUs, summing to 1.8 min.", "Together these used 94 vCPU-minutes."]}}